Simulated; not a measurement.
{"formula": "Rb2Mn3Br8", "space_group": "R-3m", "property": "magnetic ordering temperature, exchange couplings and magnons", "method": {"name": "r²SCAN+U+rVV10 (U = 1.7 eV on Mn) fit to collinear orders' energies, with a classical Monte Carlo", "program": "The DFT code and UppASD 6.0.2", "known_error": "On oxides and fluorides with a U it was mostly too low, and came within a quarter of the measured ordering temperature for 7 of 9 in our first test but only 1 of 11 in a second, where it gave 0.1 to 2 times the measured one, and it was far too high for a ferromagnetic iodide."}, "notes": ["These values belong to the calculated collinear order, which may well not be the real one, and another order would have others.", "The couplings are from the energies of collinear orders, with the relaxed crystal held. 11 runs were made, in cells of up to 26 atoms. The k-meshes have 12 to 25 points.", "The model leaves out anisotropy, which can hold a collinear order against a small gain.", "The Curie–Weiss temperature is much rougher than an ordering temperature, and can have the wrong sign where couplings compete.", "A coupling's neighbours are the number of such pairs that an atom of its first site has, on average.", "With the same couplings, quantum spins S would have mean-field and Curie–Weiss temperatures (S + 1)/S times as large as these classical ones.", "With a U the couplings and magnons may still be too strong. Classical spins order too low, which can hide that in the temperature.", "The remaining notes are on the crystal's structure and ground state.", "In our tests on five chlorides and bromides, the gap in r²SCAN with a U was up to 1.5 eV too narrow.", "r²SCAN+U+rVV10 can choose the wrong magnetic order, or give one to a crystal that really has none."], "caution": "Some of these results are doubtful; see the notes after them.", "values": {"curie_temperature_K": null, "mean_field_temperature_K": null, "curie_weiss_temperature_K": 3.8, "model_keeps_the_order": false, "magnon_bandwidth_meV": null, "mean_spins_with_what_they_induce_μB": {"Mn": 5.0}, "chief_couplings": [{"pair": "Mn–Mn", "distance_Å": 3.96, "neighbours": 4, "J_meV": 0.57}, {"pair": "Mn–Mn", "distance_Å": 6.86, "neighbours": 4, "J_meV": -0.02}, {"pair": "Mn–Mn", "distance_Å": 7.92, "neighbours": 4, "J_meV": -0.23}, {"pair": "Mn–Mn", "distance_Å": 7.92, "neighbours": 2, "J_meV": -0.11}, {"pair": "Mn–Mn", "distance_Å": 8.17, "neighbours": 4, "J_meV": -0.02}]}, "structure": {"cell": {"a": 7.922, "c": 23.536}, "sites": [["Rb", "6c", 0, 0, 0.3379], ["Mn", "9d", 0.5, 0, 0.5], ["Br", "6c", 0, 0, 0.1005], ["Br", "18h", 0.1604, 0.8396, 0.2291]], "relaxed_in": "r²SCAN+U+rVV10 (U = 1.7 eV on Mn)", "starting_structure": "a calculated one, made by putting other elements into a structure from the Materials Project or the Crystallography Open Database and relaxing it with the learned potential PET-OMat"}, "ground_state": {"method": "r²SCAN+U+rVV10", "program": "dft", "energy_above_hull_meV_per_atom": 46, "magnetic_order": "ferromagnetic", "kind_of_order_is_decided_in_this_method": false}, "notes_on_the_results": {"notes": ["They are fitted to E = −Σ J e·e over pairs of unit vectors, so a positive J favours parallel spins. There are 5 couplings, out to 8.2 Å, which take in those of longer bonds. The fit misses the energies by 0.01 meV per spin, where those energies span 1.5 meV per spin. One of the orders lies 0.10 meV per spin below the calculated order.", "All of one atom's couplings add up to: Mn +0.98 meV.", "Cooled in UppASD, the model ends in a spiral with a period of about 12 Å, 0.30 meV per spin below this order. That gain is 38.2% of the cooled state's energy. In that state the Mn–Mn pairs at 3.96 Å that are parallel in this order have a mean cosine of +0.60, and the Mn–Mn pairs at 7.92 Å that are parallel in this order have a mean cosine of −0.16.", "In a classical Monte Carlo (UppASD) the cooled state orders at 1.3 K, against 6.2 K in mean field. Since that state isn't the collinear order that was calculated, neither of its temperatures is given as a value.", "The remaining notes are on the crystal's structure and ground state.", "The magnetic order is undecided, since the lowest states are too close to rank with confidence.", "The gap depends on the order: in r²SCAN+U+rVV10 and on the same k-points, another state, with opposed spins and no net moment, has a gap that is 0.17 eV wider."]}, "run_times": {"this_property": ["r²SCAN+U+rVV10 single point, 2 runs (13 atoms, 25 k-points, spin-polarised): 12 to 18 s each on 4 vCPUs (Intel Xeon).", "r²SCAN+U+rVV10 single point, 9 runs (26 atoms, spin-polarised): from 6 s (12 k-points) to 24 s (16 k-points) on 16 vCPUs, summing to 2.0 min.", "UppASD, classical Heisenberg Monte Carlo temperature scan with the model's ground state (3 spins and 27 couplings per cell, supercells of some thousands of spins): 26 s on 16 vCPUs (Intel Xeon).", "Together these used 41 vCPU-minutes."]}}